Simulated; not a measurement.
{"material": "amorphous SiO₂/largely crystalline HfO₂ with an oxide layer of U, at 10.9×10¹⁴ cations/cm²", "family": "thinner and thicker dipole layers between amorphous silica and largely crystalline hafnia", "design": {"dopant": "U", "codopant": null, "share": 50, "cations": 12}, "added_cations_1e14_per_cm2": {"U": 10.88}, "method": "Learned potentials made this structure. NEP89 quenched the two films, and PET-MAD relaxed them, and then, with every mass set to 25 u, melted the middle of the stack at 5000 K, held it at 3200 K for 4.5 ps, cooled it to 1400 K in 9 ps and then to 100 K, and relaxed it. r²SCAN at 500 eV (PAW, Γ point, dipole correction) then relaxed it for up to 12 steps, towards 0.12 eV/Å. Atoms tagged 0 stayed where the potentials put them, and those tagged 2 moved as one body. The undoped stacks' and crystalline oxides' values were calculated beforehand in the DFT code, with the same PAW files. A threshold shift is the vacuum step of a blank, which is the same stack with a layer of HfO₂, less this stack's. The blank's layer has as many cations as this one. What HSE06 adds to the blank is taken from a blank with eight. No cell was tested for whether bonds still join the silica to the hafnia.", "check_against_measurements": "At this dose the method failed its check. With La, Al and Y, mean shifts from the blank were 0.37 V off, where predicting no shift gives 0.29, though the three came out in the measured order. From the stack with no layer, which wasn't the check's zero, they were 0.20 V off. The measured values were interpolated or scaled from other doses, and the other elements and quantities are unchecked at this one. No measured shift was compared for U.", "limits": "There is no silicon channel, gate metal or fixed charge, and the layer was put at the interface by hand. The potentials have no explicit long-range electrostatics. PET-MAD's energies favour large dipoles more than r²SCAN's do, so it probably exaggerates differences between layers. The slab's free faces can set its gap. The melt's height is fixed by an assumed volume for each oxide, which the added thickness mostly repeats.", "note": "This is one small glass. Its step scatters from glass to glass by 0.6 to 1.2 V, depending on the layer, so only the mean of many is a prediction. A state's shares are as the DFT code divides it among the atoms, and another division would give other shares.", "zero_of_the_shifts": "The blank only adds HfO₂ to HfO₂, which should shift nothing, yet its vacuum step lies 0.41 ± 0.05 V from that of the stack with no layer, for an unknown cause. So the zero of these shifts is unsure by about that much, and those from the blank were mostly more negative than the measured ones. This layer's mean shift is negative from the blank and positive from the stack with no layer, so the calculation doesn't show which way it moves a threshold.", "threshold_shift_of_all_cells_V": {"mean": -0.301, "standard_error": 0.068, "cells": 117, "mean_from_the_stack_with_no_layer": 0.096}, "left_out_of_the_mean_because": "the gap was under 0.2 eV", "r2SCAN": {"vacuum_step_hafnia_less_silica_eV": 0.251, "slab_gap_eV": 0.042, "highest_filled_state_shares": {"Si": 0.0, "O": 0.96, "Hf": 0.04, "U": 0.0}, "lowest_empty_state_shares": {"Si": 0.0, "O": 0.08, "Hf": 0.0, "U": 0.91}, "threshold_shift_V": -1.754, "largest_force_left_eV_per_angstrom": 0.227, "dopants": {"U": {"effective_coordination_number": 4.1, "oxygen_bond_angstrom": 1.984, "share_of_its_oxygens_on_Si": 0.2, "share_of_its_oxygens_on_Hf": 0.48}}, "Si_O_Si_bridges": 40, "oxygens_on_one_Si": 17, "O_O_bonds": 0}, "structure_from_the_learned_potentials": {"cell_angstrom": [10.5, 10.5, 33.0], "elements": "Si O O Si O O Si O O O O O O O O O O O Si Si O Si O O O O Si Si O O Si O O Si Si O Si O Si Si O O O O Si Si O O O O O O O Si Si O O O Si Si Si O O Si O O O Si O O O Si O O O O Hf O O O O Hf O O O O Hf O O O O O O Hf O Hf O O Hf O O O O Hf Hf Hf Hf Hf O Hf Hf Hf Hf O Hf Hf Hf O Hf O O O O Hf O Hf O O O O O O O O O O Hf O O Hf O Hf O O O O O O O U O O O U U U O O U O U O O U O U U U O O O O O O O O O O O O O O O O O O U U O O O O", "tags": "001001101000110110010000100110111011001001111000011011011100100101110101111211211112112222121222212212221121211121221122111221112212122211222112111111111111111111111111111111111111111111111111", "positions_angstrom": [[9.808, 4.388, 6.235], [6.827, 3.411, 8.028], [0.315, 8.741, 17.807], [0.954, 9.727, 6.682], [6.502, 7.398, 5.686], [4.978, 6.718, 10.14], [2.921, 4.453, 9.312], [2.878, 5.903, 8.59], [8.561, 7.714, 9.974], [0.759, 0.532, 5.696], [5.803, 4.938, 6.238], [9.678, 7.114, 7.69], [1.486, 5.11, 19.367], [8.962, 7.135, 16.015], [9.866, 4.404, 7.849], [2.7, 9.935, 11.786], [8.987, 1.271, 12.113], [4.779, 7.23, 7.523], [6.358, 0.833, 6.67], [9.825, 1.321, 10.748], [8.28, 4.0, 5.84], [10.03, 7.358, 6.127], [0.396, 3.266, 5.742], [7.738, 0.859, 7.569], [6.28, 2.184, 10.257], [0.888, 8.255, 6.001], [6.811, 3.658, 6.432], [5.84, 5.911, 11.272], [0.81, 0.746, 10.895], [4.859, 0.7, 7.386], [10.445, 4.026, 9.298], [3.193, 3.94, 13.453], [4.772, 3.181, 15.136], [3.263, 0.778, 7.82], [5.864, 3.448, 9.343], [2.956, 4.638, 10.932], [3.914, 7.117, 8.866], [10.159, 9.804, 7.704], [5.61, 4.172, 22.685], [6.037, 6.415, 6.881], [4.265, 3.652, 8.847], [0.841, 3.592, 12.242], [2.672, 7.576, 17.378], [1.523, 3.69, 9.051], [4.718, 4.485, 13.857], [0.844, 1.93, 6.547], [7.196, 6.24, 8.04], [6.655, 10.052, 5.689], [10.175, 5.834, 5.56], [2.915, 2.091, 11.682], [10.235, 5.161, 10.464], [2.39, 1.992, 7.11], [9.584, 8.092, 12.337], [2.45, 0.753, 10.905], [7.415, 8.677, 6.083], [3.208, 8.295, 9.669], [9.729, 2.765, 10.036], [3.114, 0.844, 9.436], [9.21, 0.554, 8.216], [8.287, 7.394, 8.458], [2.447, 3.586, 12.065], [6.299, 2.237, 5.825], [8.869, 8.301, 5.439], [6.306, 9.759, 12.839], [10.222, 1.77, 7.746], [5.982, 0.83, 12.554], [9.78, 6.806, 19.342], [8.177, 7.917, 11.512], [7.6, 8.695, 7.726], [9.009, 0.328, 9.774], [2.43, 9.941, 7.35], [10.083, 4.647, 12.037], [9.143, 3.334, 17.949], [6.756, 2.669, 16.959], [3.705, 0.629, 21.424], [6.117, 9.098, 27.55], [10.488, 5.995, 15.138], [2.617, 5.739, 23.753], [2.619, 9.101, 27.552], [3.453, 3.477, 19.869], [1.357, 0.199, 13.92], [1.378, 7.123, 18.801], [6.078, 0.114, 23.829], [4.364, 6.696, 25.547], [0.655, 0.305, 21.122], [6.109, 5.101, 23.914], [4.362, 2.698, 27.124], [9.615, 6.66, 27.509], [0.866, 9.42, 25.738], [2.615, 3.846, 27.561], [0.269, 5.842, 17.272], [6.113, 1.405, 27.494], [9.373, 10.447, 23.831], [2.616, 0.035, 26.018], [0.858, 1.45, 25.539], [6.118, 0.036, 26.022], [4.361, 1.445, 25.538], [4.958, 5.554, 15.112], [9.617, 0.04, 26.024], [9.617, 9.103, 27.556], [1.401, 3.042, 16.386], [4.366, 9.418, 25.733], [7.866, 1.449, 25.542], [4.367, 7.952, 27.128], [5.312, 4.142, 16.885], [2.154, 9.505, 21.964], [0.863, 2.698, 27.129], [2.311, 3.81, 18.156], [6.11, 3.846, 27.551], [9.537, 0.864, 22.039], [4.664, 6.886, 23.377], [7.578, 9.371, 23.393], [7.868, 7.952, 27.129], [3.673, 8.367, 22.615], [6.114, 5.286, 26.028], [2.614, 5.287, 26.034], [0.81, 6.623, 23.484], [2.726, 6.474, 20.966], [0.866, 7.954, 27.133], [9.614, 1.407, 27.499], [0.724, 7.937, 14.717], [2.644, 0.137, 23.8], [1.91, 5.574, 15.119], [9.616, 5.29, 26.035], [7.869, 6.698, 25.546], [3.28, 6.721, 15.723], [8.225, 6.415, 21.877], [1.97, 3.134, 22.057], [7.866, 4.172, 25.741], [7.87, 9.421, 25.736], [0.76, 8.43, 22.842], [2.616, 6.659, 27.505], [10.048, 1.864, 14.757], [2.612, 1.404, 27.489], [0.865, 4.173, 25.746], [6.119, 6.656, 27.499], [3.905, 1.514, 19.594], [9.248, 4.419, 15.578], [4.361, 4.169, 25.736], [7.864, 2.7, 27.128], [9.613, 3.849, 27.561], [4.333, 1.028, 23.327], [9.654, 5.557, 23.99], [0.862, 6.701, 25.551], [8.614, 3.923, 12.191], [8.036, 8.463, 18.002], [7.094, 5.442, 17.261], [8.054, 10.108, 21.675], [5.186, 0.103, 16.721], [8.845, 4.766, 22.155], [8.628, 1.793, 20.235], [5.878, 3.722, 12.969], [1.661, 1.934, 18.954], [8.759, 5.926, 18.039], [3.425, 7.91, 11.938], [1.168, 10.485, 18.604], [5.866, 1.334, 19.625], [3.602, 5.133, 17.304], [7.226, 2.849, 19.541], [1.621, 7.46, 11.97], [9.378, 2.513, 16.286], [1.68, 8.678, 20.062], [3.128, 10.346, 18.824], [0.47, 9.233, 13.271], [3.889, 2.506, 17.461], [6.129, 1.067, 15.544], [7.218, 2.443, 12.206], [8.867, 9.166, 16.519], [10.153, 5.715, 13.192], [6.304, 4.618, 10.417], [3.397, 7.858, 13.979], [10.062, 0.675, 17.663], [0.419, 5.459, 21.874], [6.848, 3.6, 21.809], [6.51, 9.636, 14.418], [8.359, 4.629, 19.881], [3.925, 0.834, 14.485], [5.826, 3.992, 18.991], [4.614, 2.95, 23.004], [7.165, 6.686, 11.834], [9.442, 2.974, 22.485], [1.997, 0.396, 16.511], [6.357, 7.843, 23.335], [7.522, 9.339, 11.86], [9.394, 9.726, 14.765], [4.739, 5.343, 21.941], [2.701, 1.837, 15.447], [2.491, 4.728, 21.441], [7.378, 2.068, 14.413], [7.935, 0.517, 16.51], [5.154, 8.821, 12.16], [4.794, 5.799, 12.532]]}, "structure_after_r2SCAN": {"cell_angstrom": [10.5, 10.5, 33.0], "elements": "Si O O Si O O Si O O O O O O O O O O O Si Si O Si O O O O Si Si O O Si O O Si Si O Si O Si Si O O O O Si Si O O O O O O O Si Si O O O Si Si Si O O Si O O O Si O O O Si O O O O Hf O O O O Hf O O O O Hf O O O O O O Hf O Hf O O Hf O O O O Hf Hf Hf Hf Hf O Hf Hf Hf Hf O Hf Hf Hf O Hf O O O O Hf O Hf O O O O O O O O O O Hf O O Hf O Hf O O O O O O O U O O O U U U O O U O U O O U O U U U O O O O O O O O O O O O O O O O O O U U O O O O", "tags": "001001101000110110010000100110111011001001111000011011011100100101110101111211211112112222121222212212221121211121221122111221112212122211222112111111111111111111111111111111111111111111111111", "positions_angstrom": [[9.808, 4.388, 6.235], [6.827, 3.411, 8.028], [-0.21, 9.225, 17.542], [0.954, 9.727, 6.682], [6.502, 7.398, 5.686], [4.979, 6.806, 10.143], [2.918, 4.456, 9.3], [2.878, 5.903, 8.59], [8.49, 7.775, 9.971], [0.759, 0.532, 5.696], [5.803, 4.938, 6.238], [9.678, 7.114, 7.69], [0.865, 5.414, 19.126], [8.509, 7.376, 15.462], [9.866, 4.404, 7.849], [2.794, 10.061, 11.782], [8.969, 1.317, 12.14], [4.779, 7.23, 7.523], [6.358, 0.833, 6.67], [9.79, 1.342, 10.764], [8.28, 4.0, 5.84], [10.03, 7.358, 6.127], [0.396, 3.266, 5.742], [7.738, 0.859, 7.569], [6.258, 2.24, 10.339], [0.888, 8.255, 6.001], [6.811, 3.658, 6.432], [5.837, 5.97, 11.255], [0.773, 0.722, 10.96], [4.859, 0.7, 7.386], [10.457, 4.022, 9.275], [3.075, 4.082, 13.431], [4.752, 3.366, 15.035], [3.263, 0.778, 7.82], [5.872, 3.476, 9.358], [2.901, 4.716, 10.91], [3.914, 7.117, 8.866], [10.159, 9.804, 7.704], [5.08, 4.982, 22.582], [6.037, 6.415, 6.881], [4.265, 3.652, 8.847], [0.75, 3.721, 12.246], [2.19, 7.846, 17.222], [1.531, 3.677, 9.036], [4.616, 4.628, 13.781], [0.844, 1.93, 6.547], [7.196, 6.24, 8.04], [6.655, 10.052, 5.689], [10.175, 5.834, 5.56], [2.814, 2.205, 11.654], [10.192, 5.197, 10.368], [2.39, 1.992, 7.11], [9.564, 8.319, 12.221], [2.425, 0.837, 10.899], [7.415, 8.677, 6.083], [3.19, 8.314, 9.647], [9.768, 2.768, 10.037], [3.084, 0.892, 9.43], [9.21, 0.554, 8.216], [8.287, 7.394, 8.458], [2.351, 3.697, 12.049], [6.299, 2.237, 5.825], [8.869, 8.301, 5.439], [6.268, 9.788, 13.008], [10.222, 1.77, 7.746], [5.896, 0.864, 12.778], [9.283, 7.303, 19.182], [8.126, 8.01, 11.513], [7.6, 8.695, 7.726], [9.005, 0.34, 9.778], [2.43, 9.941, 7.35], [9.985, 4.742, 11.94], [8.753, 3.937, 17.767], [6.384, 2.876, 17.08], [3.158, 1.246, 21.533], [5.511, 9.884, 27.518], [10.172, 6.224, 14.91], [2.07, 6.466, 23.699], [2.013, 9.886, 27.519], [3.084, 3.984, 19.847], [1.349, 0.375, 13.892], [0.86, 7.522, 18.632], [5.488, 0.915, 23.785], [3.757, 7.481, 25.515], [0.112, 0.934, 21.122], [5.464, 5.906, 23.853], [3.756, 3.483, 27.091], [9.009, 7.445, 27.476], [0.259, 10.206, 25.706], [2.009, 4.632, 27.529], [-0.264, 6.392, 17.068], [5.507, 2.19, 27.462], [8.775, 11.258, 23.803], [2.01, 0.821, 25.986], [0.251, 2.235, 25.506], [5.511, 0.821, 25.989], [3.755, 2.23, 25.506], [4.665, 5.751, 15.012], [9.01, 0.825, 25.992], [9.011, 9.888, 27.524], [1.074, 3.406, 16.42], [3.76, 10.204, 25.7], [7.26, 2.234, 25.51], [3.761, 8.737, 27.096], [5.032, 4.473, 16.757], [1.536, 10.27, 22.163], [0.257, 3.483, 27.096], [1.987, 4.164, 18.148], [5.504, 4.632, 27.519], [8.975, 1.565, 21.996], [4.039, 7.593, 23.37], [6.977, 10.123, 23.386], [7.262, 8.737, 27.097], [2.822, 8.821, 22.459], [5.507, 6.072, 25.995], [2.008, 6.072, 26.002], [0.29, 7.367, 23.456], [2.297, 7.036, 20.225], [0.26, 8.739, 27.101], [9.007, 2.192, 27.467], [0.5, 8.19, 14.633], [2.069, 0.848, 23.804], [1.577, 5.753, 15.05], [9.009, 6.075, 26.002], [7.262, 7.483, 25.514], [2.93, 6.899, 15.691], [7.715, 7.133, 21.755], [1.456, 3.977, 22.034], [7.26, 4.957, 25.709], [7.263, 10.206, 25.704], [0.075, 9.197, 22.902], [2.01, 7.444, 27.472], [10.095, 1.971, 14.937], [2.005, 2.19, 27.457], [0.258, 4.958, 25.714], [5.512, 7.441, 27.467], [3.412, 1.905, 19.699], [9.099, 4.562, 15.208], [3.755, 4.954, 25.704], [7.257, 3.486, 27.096], [9.007, 4.634, 27.528], [3.782, 1.861, 23.389], [9.122, 6.268, 23.872], [0.255, 7.486, 25.518], [8.546, 3.975, 12.123], [7.533, 8.538, 17.491], [6.757, 5.714, 16.963], [7.491, 10.8, 21.661], [5.221, 0.3, 16.948], [8.411, 5.511, 21.998], [8.146, 2.38, 20.151], [5.766, 3.807, 12.873], [1.428, 2.343, 18.999], [8.316, 6.353, 17.894], [3.369, 7.998, 11.909], [0.69, 10.852, 18.716], [5.4, 1.949, 19.738], [3.322, 5.426, 17.201], [6.745, 3.426, 19.5], [1.543, 7.652, 11.875], [9.245, 2.853, 16.282], [0.884, 9.202, 19.908], [2.695, 10.69, 18.969], [0.423, 9.476, 13.16], [3.539, 2.775, 17.254], [5.936, 1.332, 15.681], [7.161, 2.479, 12.321], [8.505, 9.303, 16.052], [10.002, 5.946, 12.943], [6.29, 4.704, 10.36], [3.14, 7.996, 13.912], [9.762, 1.389, 17.873], [0.007, 6.332, 21.714], [6.349, 4.448, 21.715], [6.562, 9.691, 14.594], [7.894, 5.241, 19.74], [3.732, 0.99, 14.852], [5.39, 4.557, 18.85], [4.153, 3.704, 22.89], [7.147, 6.748, 11.845], [8.977, 3.706, 22.319], [1.649, 0.738, 16.582], [5.645, 8.689, 23.282], [7.409, 9.392, 11.927], [9.251, 10.034, 14.378], [4.151, 6.117, 21.83], [2.365, 2.1, 15.501], [2.005, 5.46, 21.204], [7.31, 2.342, 14.427], [7.841, 0.733, 16.42], [5.107, 8.825, 12.396], [4.75, 5.882, 12.486]]}, "run_times": ["melt and quench of 2 cells with the learned potential PET-MAD, 64 runs (192 atoms): 3,184 to 7,906 s each on 4 vCPUs (AMD EPYC, Intel Xeon).", "r²SCAN relaxation, 128 runs (192 atoms): 1,016 to 10,690 s each on 16 vCPUs (AMD EPYC, Intel Xeon).", "HSE06 single point, 4 runs (192 atoms): 844 to 1,442 s each on 16 vCPUs (AMD EPYC)."]}